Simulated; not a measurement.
{"formula": "Sn4BiSb3", "space_group": "Pm-3m", "property": "Mössbauer parameters", "of": {"nucleus": "119Sn"}, "method": {"name": "r²SCAN+rVV10", "program": "dft", "known_error": "In our tests its isomer shifts missed 27 measured ones by 0.12 mm/s on average, and its splittings were typically a quarter off, and too large for tin(II)."}, "notes": ["The parameters are for atoms at rest. Velocities are for the γ ray of 23.87 keV. The splitting has the sign of eQVzz, for the excited level's tabulated quadrupole moment Q of −132 mb (Stone, IAEA, INDC(NDS)-0833, 2021). A site's number counts its element's sites in the structure's order.", "The isomer shift is against CaSnO₃ or SnO₂, from the density at the nucleus by a straight line that is fitted to the measured shifts of 27 sites. How well it ranks similar crystals hasn't been tested.", "Spin–orbit coupling is left out, which can move the gradients at and beside Sn, Bi and Sb. In our tests it moved some heavy elements' by next to nothing, and Bi's in Bi₂Se₃ by over half."], "structure": {"cell": {"a": 6.151}, "sites": [["Sn", "1a", 0, 0, 0], ["Sn", "3c", 0, 0.5, 0.5], ["Bi", "1b", 0.5, 0.5, 0.5], ["Sb", "3d", 0.5, 0, 0]], "relaxed_in": "r²SCAN+rVV10", "starting_structure": "a calculated one from the Alexandria database"}, "values": {"sites": {"Sn1": {"isomer_shift_mm_per_s": 2.54, "quadrupole_splitting_mm_per_s": 0}, "Sn2": {"isomer_shift_mm_per_s": 2.54, "quadrupole_splitting_mm_per_s": 0.16, "Vzz_1e21_V_per_m2": -1.9, "asymmetry": 0, "Vzz_axis": "along ⟨100⟩ (towards a neighbouring Bi)"}}, "mean_isomer_shift_mm_per_s": 2.54}, "ground_state": {"method": "r²SCAN+rVV10", "program": "dft", "energy_above_hull_meV_per_atom": 28, "magnetic_order": "none"}, "notes_on_the_results": {"notes": ["By Löwdin's projections, Sn1's valence shell holds 1.61 s and 2.33 p electrons; Sn2's valence shell holds 1.61 s and 2.36 p electrons, of which the p orbital along the axis of Vzz holds 0.79 electrons, and the two across it 0.78 each on average. These counts move charge from anions to cations, so they compare only between sites with like neighbours, and to about 0.03 electron. In our tests an imbalance of under 0.2 electron followed the gradient poorly. In a few test crystals an s electron was worth about +3.6 mm/s of shift, and a p electron −0.4."]}, "run_times": {"this_property": ["r²SCAN+rVV10 single point with electric field gradients (8 atoms, 2,048 k-points): 9 s on 16 vCPUs (AMD EPYC).", "r²SCAN+rVV10 single point with electric field gradients (8 atoms, 864 k-points): 12 s on 4 vCPUs (AMD EPYC).", "r²SCAN+rVV10 single point (8 atoms, 500 k-points): 13 s on 4 vCPUs (AMD EPYC).", "Together these used 4.1 vCPU-minutes."]}}